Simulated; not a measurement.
{"step": "cyclo[CH2CH2CH2CHCH2CH2CHCH]* → cod* + H*", "abbreviations": {"cod": "1,5-cyclooctadiene, C8H12"}, "face": "η₂-CuAl(001)", "about": "Part of a network of reactions for the thermal atomic layer deposition of CuAl on itself. The slab was cut from the crystal at rev-vdW-DF2's lattice (a = 12.064, b = 4.085, c = 6.914 Å), and is 11.3 Å thick, with its lowest 70% of atoms held and Al and Cu outermost. That cell is monoclinic, with β = 124.9°. In rev-vdW-DF2 it had the lowest surface energy of 43 endings of 6 low-index faces that aren't polar, each in its smallest cell, at chemical potentials midway between those of the film's equilibria with its two neighbouring solids. In rev-vdW-DF2's tests of this slab with Cl, CO and an adatom, a finer k-mesh than the energies' moved an energy of adsorption by up to 0.02 eV (1.6%), a wider cell (where the site was the same) by 0.01 eV (1.1%), and more held layers by 0.05 eV (3.6%), where the percentages are of those energies' mean size. The film is taken to be this form of the crystal, though it may grow in another, or be amorphous.", "method": "Plane-wave PAW DFT in our DFT code. rev-vdW-DF2 made the structures and vibrations, from starts that learned potentials proposed, and r²SCAN+rVV10, optB88-vdW and RPBE are single points on those structures. optB88-vdW is close kin to rev-vdW-DF2, so their agreement shows little, and RPBE has no dispersion, so it binds large fragments too weakly. A star marks what is adsorbed. Each fragment is alone in its cell on a clean face, where a film that grows is crowded and rough. Energies are electronic, with no zero-point energy unless they say so. The slab is Al60Cu55, with its lowest 80 atoms held, in a cell of 1.23 nm² by 30 Å, with a dipole correction. Its k-mesh is 2×2 shifted for structures and 3×3 shifted for energies, which are extrapolated from a Gaussian smearing of 0.2 eV. Each energy had a search for lower electronic states. rev-vdW-DF2's also tested for a magnet, and the other methods have spin only where it found one. Wavenumbers are with the slab held still, so by the reduced mass the stretch of a bond to one of its atoms is too low, by up to about half where that atom is much the lighter. Reactants and products are each at their lowest found, and apart, from runs that aren't among those timed here. Atoms count as bonded within 1.22 times the sum of their covalent radii plus 0.1 Å, and hollows of different stacking aren't told apart.", "search": "The learned potential PET-MAD began 18 scans and 40 guesses with the bonds half made, and refined the lowest, which it also tried at 24 other places. Another learned potential climbed from 32 copies of the lowest tops. DFT tried 3 of the lowest paths, and a lower one may exist. Moves between sites and conformers are taken to be faster than the step. One calculator jumped between all these structures, which is the likely cause of any warning on its trajectory's energy.", "known_errors": ["Against 15 barriers of small molecules on Ru, Rh, Ir and NiAl, derived from measurements (three are those of functionals that match molecular beams, one of them RPBE), the mean absolute error was 0.41 eV (46% of the mean size) in rev-vdW-DF2, 0.50 (55%) in r²SCAN+rVV10, 0.35 (39%) in optB88-vdW and 0.16 (18%) in RPBE. On average rev-vdW-DF2 put the 7 from the gas 0.56 eV (77%) too low, the 5 splittings on the surface 0.29 eV (31%) too low and the 3 recombinations 0.28 eV (22%) too high. In rev-vdW-DF2, 29 differences between them of over 0.2 eV (0.87 on average) were 58% off, and 86% had the right sign. So rev-vdW-DF2 missed our pass mark (0.2 eV and 25%, with differences under 50% off and 85% right in sign). RPBE met it. Trends between faces are barely tested. No measured case had a halogen, a precursor or a large ligand, or was on Mo or a silicide.", "A random 162 steps were searched again on PET-MAD alone, about three times as hard and from another seed. In rev-vdW-DF2 its top was over 0.1 eV lower (about 14% of a typical barrier) in 24, and that much higher in 11. Only 10 of the lower ones were converged saddles that lead to the products, and those were at most 0.5 eV lower.", "As a test of the program alone, VASP made r²SCAN+rVV10 single points on the same structures for 1099 steps of smaller fragments without spin. Its barriers differed from our DFT code's by a mean 0.004 eV (0.6% of their mean size), and by at most 0.03."], "outcome": "The top is a saddle that was converged on DFT's forces, with a negative curvature along its mode. DFT relaxations from its two sides gave the structures before and after it. Those could stop at 0.05 eV/Å, so either may be a shelf and no true minimum.", "top_above_the_reactants_eV": {"rev-vdW-DF2": 1.51, "r²SCAN+rVV10": 1.54, "optB88-vdW": 1.55, "RPBE": 1.54, "range": "0.04 eV, 3% of their mean size (0.04 eV without RPBE)"}, "reaction_energy_eV": {"rev-vdW-DF2": 0.46, "r²SCAN+rVV10": 0.54, "optB88-vdW": 0.41, "RPBE": 0.16, "range": "0.38 eV, 97% of their mean size (0.13 eV without RPBE)", "signs": "agree"}, "rates": {"about": "By transition-state theory, at kT/h over the highest in free energy of the top and the two sides, with no tunnelling, diffusion or count of equivalent paths. Where two fragments meet, a constant is per site, and is to be multiplied by both coverages. The adsorbate's atoms vibrate harmonically on a rigid slab, with imaginary modes and those under 50 cm⁻¹ raised to that, which understates the entropy of what is loosely bound.", "°C": [200, 300, 400], "forward": {"rev-vdW-DF2_zero_point_change_to_the_top_eV": -0.16, "rev-vdW-DF2_prefactor_over_the_top_at_300_°C_per_s": "5.1e+13", "log10_rate_constant_per_s": {"rev-vdW-DF2": [-0.7, 1.9, 3.7], "r²SCAN+rVV10": [-1.1, 1.6, 3.5], "optB88-vdW": [-1.2, 1.5, 3.4], "RPBE": [-1.1, 1.6, 3.5], "range": [0.5, 0.4, 0.3], "range_without_RPBE": [0.5, 0.4, 0.3]}}, "backward": {"rev-vdW-DF2_zero_point_change_to_the_top_eV": -0.03, "rev-vdW-DF2_prefactor_over_the_top_at_300_°C_per_s": "2.5e+12", "log10_rate_constant_per_s": {"rev-vdW-DF2": [1.6, 3.5, 4.9], "r²SCAN+rVV10": [2.0, 3.9, 5.2], "optB88-vdW": [0.6, 2.7, 4.1], "RPBE": [-1.9, 0.6, 2.4], "range": [3.9, 3.3, 2.8], "range_without_RPBE": [1.4, 1.2, 1.1]}}}, "in_rev-vdW-DF2": {"apart": {"cyclo[CH2CH2CH2CHCH2CH2CHCH]*": "C to 1 Al (×3)", "cod*": "C to 1 Al (×2)", "H*": "H to 1 Al"}, "along_the_path": {"before": {"eV_against_the_top_on_the_structures_mesh": -1.07, "parting_C11–H13_Å": 1.12, "bonded": "C to 1 Al (×3)"}, "top": {"eV_against_the_top_on_the_structures_mesh": 0.0, "parting_C11–H13_Å": 2.0, "bonded": "C to 1 Al (×3); H to 1 Cu"}, "after": {"eV_against_the_top_on_the_structures_mesh": -0.21, "parting_C11–H13_Å": 3.1, "bonded": "C to 1 Al (×2); H to 1 Al and 1 Cu"}}, "at_the_top": {"bonds_to_the_slab_Å": {"C1–Al(s)": [2.04], "C3–Al(s)": [2.05], "H13–Cu(s)": [1.56], "C14–Al(s)": [2.32]}, "own_bonds_Å": {"C1–C3": 1.56, "C3–C5": 1.54, "C5–C8": 1.56, "C8–C11": 1.51, "C11–C14": 1.39, "C14–C16": 1.51, "C1–C19": 1.54, "C16–C19": 1.53}, "bader_charge_e": -1.75, "bader_charges_e": {"C1": -0.58, "C3": -0.57, "C5": 0.05, "C8": 0.05, "C11": -0.03, "C14": -0.35, "C16": 0.04, "C19": 0.06}, "work_function_eV": {"clean": 4.09, "with_it": 3.77}, "d_band_centre_of_the_bonded_atoms_when_clean_eV": -3.45, "largest_move_of_a_slab_atom_Å": 0.66, "wavenumbers_cm-1": "347i 59 92 110 118 181 197 217 279 290 301 357 417 458 503 534 628 671 720 723 784 796 832 849 919 931 970 981 1011 1040 1052 1075 1107 1182 1186 1204 1213 1231 1245 1272 1293 1315 1333 1335 1362 1409 1421 1434 1451 1485 1627 2825 2850 2875 2885 2888 2908 2914 2920 2922 2935 2972 3047", "structure_Å": "C1 0.00 0.00 2.13; H2 0.12 -1.09 2.31; C3 1.44 0.60 2.15; H4 2.13 -0.27 2.22; C5 1.83 1.47 3.36; H6 2.87 1.81 3.19; H7 1.88 0.83 4.26; C8 0.99 2.72 3.75; H9 0.39 2.47 4.64; H10 1.70 3.50 4.08; C11 0.03 3.40 2.81; H12 0.23 4.46 2.63; H13 1.37 3.17 1.35; C14 -1.23 2.96 2.44; H15 -1.96 3.77 2.28; C16 -1.88 1.67 2.91; H17 -2.63 1.37 2.16; H18 -2.47 1.91 3.82; C19 -0.99 0.46 3.21; H20 -1.69 -0.38 3.39; H21 -0.47 0.60 4.18; Al(s) -0.83 -0.17 0.27; Al(s) 2.15 1.34 0.38; Cu(s) 1.42 3.68 -0.13; Al(s) -1.06 3.33 0.16"}}, "run_times": ["a search for a fragment's poses with the learned potential PET-MAD (136 atoms): 1,031 s on 16 vCPUs (AMD EPYC).", "a search for a step's saddles with the learned potential PET-MAD (136 atoms): 3,883 s on 16 vCPUs (Intel Xeon).", "rev-vdW-DF2 search for a saddle and its ends in our DFT code, with the learned potential PET-MAD choosing the steps, 2 runs (136 atoms): 1,435 to 1,710 s each on 16 vCPUs (Intel Xeon).", "rev-vdW-DF2 relaxation of a slab in our DFT code (115 atoms): 109 s on 16 vCPUs (Intel Xeon).", "rev-vdW-DF2 single point on a slab in our DFT code, with a search for lower electronic states, 3 runs (115 to 136 atoms): 36 to 521 s each on 16 vCPUs (AMD EPYC).", "r²SCAN+rVV10 single point on a slab in our DFT code, with a search for lower electronic states, 2 runs (115 to 136 atoms): 228 to 520 s each on 16 vCPUs (AMD EPYC, Intel Xeon).", "optB88-vdW single point on a slab in our DFT code, with a search for lower electronic states, 2 runs (115 to 136 atoms): 135 to 327 s each on 16 vCPUs (Intel Xeon).", "RPBE single point on a slab in our DFT code, with a search for lower electronic states, 2 runs (115 to 136 atoms): 61 to 85 s each on 16 vCPUs (AMD EPYC).", "searches for saddles and their ends with a learned potential, and not DFT (136 atoms): 20 s on one shared H100.", "rev-vdW-DF2 force constants of an adsorbate by finite differences in our DFT code, 4 runs (136 atoms): 812 to 1,644 s each on 16 vCPUs (AMD EPYC, Intel Xeon)."]}